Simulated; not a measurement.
{"formula": "In2AsP", "space_group": "I-42d", "property": "doping limits", "method": {"name": "r²SCAN+rVV10 supercells of the charged native defects, at one k-point, corrected for their size, and set against HSE06's band edges", "program": "VASP 6.6.1, with our DFT code for the band edges and the permittivity, and pydefect 0.10.1 for the correction", "known_error": "Where two crystals' limits differed by 0.75 eV or more, the one with the lower value had reached the higher measured carrier density in 26 of 26 p-type pairs, mostly against three oxides, and 36 of 47 n-type ones, and in wide gaps the limits can be too hopeful by 0.7 eV or more."}, "notes": ["The limits are from vacancies of In, As and P; interstitial In, As and P; the antisites P on In, As on In, In on P and In on As. Net charges are in brackets, with any spin. With its electrons paired, each is taken at its usual charges, or, if it has none, at growing charges of both signs, up to one that is too great for it, and beyond 4 only as far as its ions' full charges lead. Unpaired electrons are tried where one of those states has a level for them. A listed state needn't be the defect's stable one anywhere in the gap, and at a high charge may include carriers that the host traps beside it. The supercell has 48 atoms, and its images lie 11.2 Å apart. There, at one mean-value k-point, away from Γ, VASP relaxed 79 defect structures with PBEsol, and then, with r²SCAN+rVV10, each defect's best at each charge that it held. A relaxation stops, often at its first step in the second functional, once it is predicted to gain under 4 meV more in the first or 8 meV in the second, and that gain is counted. One that runs out of steps may have up to 50 meV left. The size correction (after Kumagai and Oba) uses a static permittivity of 13.9.", "A limit is the Fermi level at which the first of these native defects costs nothing, and says nothing of whether a dopant dissolves or is shallow."], "caution": "The crystal's structure or ground state is in some doubt; see the notes after the results.", "values": {"host_band_gap_eV": 0.91, "p_type_limit_above_valence_band_eV": -0.52, "n_type_limit_below_conduction_band_eV": -1.02, "growth_for_these_limits": "the best for each doping"}, "structure": {"cell": {"a": 5.984, "c": 11.958}, "sites": [["In", "8d", 0.2606, 0.25, 0.125], ["As", "4a", 0, 0, 0], ["P", "4b", 0, 0, 0.5]], "relaxed_in": "r²SCAN+rVV10", "starting_structure": "a calculated one from the Alexandria database"}, "ground_state": {"method": "r²SCAN+rVV10", "program": "our DFT code", "energy_above_hull_meV_per_atom": 2, "magnetic_order": "none"}, "notes_on_the_results": {"notes": ["Aligned by the mean electrostatic potential, HSE06's valence-band top lies 0.18 eV below r²SCAN+rVV10's, and its conduction-band bottom 0.14 eV above r²SCAN+rVV10's, whose gap is 0.59 eV with the supercell's settings. The chemical potentials are bounded by the crystal's competing phases, calculated in our DFT code with r²SCAN+rVV10 at 0 K. Any lower form of its own formula is ignored. These energies put the crystal 2 meV per atom above its competing phases of other formulas, which is within the functional's error, so it is taken as level with them, which narrows the chemical potentials' range or fixes them.", "p-type limit: −0.52 eV, counted from the valence-band top into the gap, and so inside the band. Only with the Fermi level there would interstitial In (3+), P on In (2+) and As on In (2+) cost nothing. This is with chemical potentials, counted from the elements at 0 K, of −0.44 eV for In, −0.29 eV for As and −0.27 eV for P, in equilibrium with solid InAs from the Materials Project and solid InP from the Materials Project.", "In that growth, with the Fermi level at the valence-band top, the formation energies, in the order in which the donors would pin it, are 1.56 eV for interstitial In (3+), 1.04 eV for P on In (2+), 1.05 eV for As on In (2+), 1.83 eV for the P vacancy (3+), 1.92 eV for the As vacancy (3+), 2.33 eV for interstitial As (3+), 2.71 eV for interstitial P (3+), 1.93 eV for the P vacancy (2+, spin 1/2), 2.07 eV for the As vacancy (2+, spin 1/2), 2.19 eV for interstitial In (2+, spin 1/2), 2.52 eV for interstitial P (2+, spin 1/2), 2.60 eV for interstitial As (2+, spin 1/2), 1.38 eV for As on In (+, spin 1/2), 1.67 eV for P on In (+, spin 1/2), 1.74 eV for the P vacancy (+), 1.95 eV for the As vacancy (+), 2.36 eV for interstitial P (+), 2.43 eV for interstitial As (+) and 2.50 eV for interstitial In (+). Where a defect costs more at a greater charge, by these energies it never takes that charge with the Fermi level in the gap. Interstitial In (3+) has 2 P at 2.58 Å, 2 As at 2.63 Å and 1 In at 3.15 Å.", "n-type limit: −1.02 eV, counted from the conduction-band bottom into the gap, and so inside the band. Only with the Fermi level there would the P vacancy (3−) and the In vacancy (3−) cost nothing. This is with chemical potentials, counted from the elements at 0 K, of −0.09 eV for In, −0.63 eV for As and −0.61 eV for P, in equilibrium with solid InAs from the Materials Project and solid InP from the Materials Project.", "In that growth, with the Fermi level at the conduction-band bottom, the formation energies, in the order in which the acceptors would pin it, are 3.07 eV for the P vacancy (3−), 3.07 eV for the In vacancy (3−), 4.37 eV for the P vacancy (4−, spin 1/2), 3.43 eV for the As vacancy (3−), 2.30 eV for In on As (2−), 4.63 eV for the As vacancy (4−, spin 1/2), 2.41 eV for In on P (2−), 2.43 eV for the P vacancy (2−, spin 1/2), 2.70 eV for the As vacancy (2−, spin 1/2), 3.30 eV for the In vacancy (2−, spin 1/2), 1.81 eV for the P vacancy (−), 2.00 eV for In on P (−, spin 1/2), 2.00 eV for In on As (−, spin 1/2), 2.12 eV for the As vacancy (−), 6.66 eV for interstitial P (3−), 6.88 eV for interstitial As (3−), 5.82 eV for interstitial P (2−, spin 1/2), 5.96 eV for interstitial As (2−, spin 1/2), 3.48 eV for interstitial P (−) and 3.75 eV for interstitial As (−). Where a defect costs more at a greater charge, by these energies it never takes that charge with the Fermi level in the gap. Around the P vacancy (3−), its 4 nearest In (at first 2.55 Å away) move about 0.5 Å inwards.", "A hole or an electron in a wide orbital that is made of a band's own states is taken to move with that band's edge from r²SCAN to HSE06. The formation energies above include that change, which is 0.18 eV for the In vacancy (2−, spin 1/2). Far inside a band, a charge state that wasn't calculated can form first. So may one that the defect doesn't hold at the band's edge. Such a limit can therefore be too hopeful, by up to about 1 eV.", "The remaining notes are on the crystal's structure and ground state.", "At its size, the gap in r²SCAN+rVV10 is typically 20 to 40% too narrow, by our tests, and can be under half the real one."]}, "run_times": {"this_property": ["Our DFT code, r²SCAN single point, 2 runs (8 atoms): 8 s (75 k-points) and 11 s (200 k-points) on 4 vCPUs (AMD EPYC).", "Our DFT code, r²SCAN single point with band energies, 3 runs (8 atoms): from 8 s (147 k-points, bands at 3 k-points) to 22 s (147 k-points, bands at 70 k-points) on 4 vCPUs (AMD EPYC), summing to 42 s.", "Our DFT code, HSE06 single point (8 atoms, 75 k-points): 27 s on 16 vCPUs (AMD EPYC).", "Our DFT code, r²SCAN DFPT Γ-point phonons, permittivity and Born charges with their ground state (8 atoms, 200 k-points, further k-points of its own for the field's response): 44 s on 16 vCPUs (AMD EPYC).", "pydefect, finite-size charge corrections, 118 runs: 1 to 4 s each on 4 vCPUs, summing to 4.4 min.", "Its runs, timed or not, include those on the perfect crystal, and any on an element, but not those behind its hull of competing phases."]}}